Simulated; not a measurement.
{"formula": "W2Se3S", "space_group": "P-6m2", "property": "band gap", "method": {"name": "HSE06, without phonons or spin–orbit coupling, but for the values that name the coupling", "program": "dft"}, "notes": ["The change that spin–orbit coupling makes to the gap is from HSE06 made self-consistent with it.", "In our tests on 16 gaps under 4 eV, HSE06 with the coupling was 0.2 eV narrower than measured on average, and it can be 1 eV narrower in an ionic crystal."], "values": {"band_gap_eV": 0.92, "gap_type": "indirect", "valence_top_at": "Γ", "conduction_bottom_at": "K", "least_direct_gap_eV": 1.04, "least_direct_gap_at": "K", "band_gap_with_spin_orbit_eV": 0.78, "gap_type_with_spin_orbit": "direct, or nearly so", "least_direct_gap_with_spin_orbit_eV": 0.78}, "structure": {"cell": {"a": 3.265, "c": 25.983}, "sites": [["W", "1a", 0, 0, 0], ["W", "1b", 0, 0, 0.5], ["W", "2h", "1/3", "2/3", 0.2543], ["Se", "2g", 0, 0, 0.1897], ["Se", "2g", 0, 0, 0.3188], ["Se", "2h", "1/3", "2/3", 0.0646], ["S", "2h", "1/3", "2/3", 0.441]], "relaxed_in": "r²SCAN+rVV10", "starting_structure": "a calculated one from the Alexandria database"}, "ground_state": {"method": "r²SCAN+rVV10", "program": "dft", "energy_above_hull_meV_per_atom": 10, "band_gap_eV": 0.61, "band_gap_with_spin_orbit_eV": 0.54, "magnetic_order": "none"}, "notes_on_the_results": {"on_the_method": {"known_error": "In our tests on 27 semiconductors to which it gave under 1 eV, HSE06 missed the measured gap by 0.2 eV on average."}}, "run_times": {"this_property": ["HSE06 single point with band energies, 2 runs (12 atoms): 13 s (25 k-points, bands at 1 k-point) and 62 s (128 k-points, bands at 3 k-points) on 16 vCPUs (AMD EPYC).", "HSE06 single point (12 atoms, 128 k-points): 74 s on 16 vCPUs (AMD EPYC).", "HSE06+SOC single point with band energies (12 atoms, 25 k-points, bands at 1 k-point): 72 s on 32 vCPUs (AMD EPYC).", "Together these used 78 vCPU-minutes."]}}